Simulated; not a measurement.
{"formula": "Sc2Fe3Ru", "space_group": "P6_3/mmc", "property": "magnetic ground state among collinear orders", "method": {"name": "r²SCAN", "program": "dft", "known_error": "On metals of V to Ni other than oxides and halides in our tests, it told rightly whether a magnet has a net moment or is an antiferromagnet in 82 of 96, made strong magnets' net moments 14% too large on average, and gave moments to 13 of 22 that have no magnetic order. Its competing phases and elements may have used any of our builds. Put on one zero, their energies agreed within 0.13 meV per atom in nine of ten, but about one magnetic run in fifty ended in another state."}, "notes": ["The moments are spins alone, and a site's is that within a sphere whose radius is about 0.4 of its atom's shortest bond.", "Moments that are too large can reverse the polarisation's sign, as they do in iron.", "r²SCAN puts the magnetic metals Cr, Fe and Co too low in energy beside many of their compounds, so one that has been made can seem unstable, most of all where that element is among its competing phases.", "In our tests r²SCAN made most magnetic metals' net moments too large, a few by over half. A weak moment can be several times too large, and even a large one may not be real."], "caution": "Some of these results are doubtful; see the notes after them.", "structure": {"cell": {"a": 4.998, "c": 8.39}, "sites": [["Sc", "4f", "1/3", "2/3", 0.0631], ["Fe", "6h", 0.8304, 0.6608, 0.25], ["Ru", "2a", 0, 0, 0]], "relaxed_in": "r²SCAN", "starting_structure": "a calculated one from the Materials Project"}, "values": {"magnetic_order": "ferrimagnetic", "kind_of_order_is_decided_in_this_method": true, "net_moment_μB_per_formula_unit": 6.25, "magnetisation_T": 0.8, "site_moments_μB": {"Sc": -0.56, "Fe": 2.65, "Ru": 0.6}, "spin_polarisation_at_fermi_level_percent": -18, "list_of_orders": [{"order": "parallel spins on Fe with Sc opposed", "energy_meV_per_magnetic_atom": 0}, {"order": "spins opposed in none of the Fe–Fe pairs at 2.46 Å, none at 2.54 Å and half at 4.44 Å", "energy_meV_per_magnetic_atom": 39}, {"order": "spins opposed in none of the Fe–Fe pairs at 2.46 Å, none at 2.54 Å and all at 4.44 Å", "energy_meV_per_magnetic_atom": 72}, {"order": "spins opposed in none of the Fe–Fe pairs at 2.46 Å, 2/3 at 2.54 Å and 2/3 at 4.44 Å", "energy_meV_per_magnetic_atom": 123}]}, "ground_state": {"method": "r²SCAN", "program": "dft", "energy_above_hull_meV_per_atom": 21}, "notes_on_the_results": {"notes": ["By their coarse meshes of k-points, the list's energies can be several meV off.", "The polarisation is averaged over about 0.1 eV, and is negative since it favours the minority spin.", "Another structure of this formula, one from Alexandria in space group R-3m, lies 20 meV per atom below the crystal.", "This is the lowest state found from 11 collinear starts. The list's distances and energies, per Fe, are from rougher runs with fewer k-points, on the structure relaxed from parallel spins. With the two compared states relaxed and with the full k-points, the best other state whose large spins aren't parallel lies 36 meV per Fe higher. The list leaves out further states, from +127 up."]}}